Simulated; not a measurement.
{"formula": "Cu2HfSeS2", "space_group": "C2/m", "property": "Seebeck coefficient against doping and temperature", "of": {"carriers": "holes"}, "method": {"name": "Boltzmann equation at a constant relaxation time, on r²SCAN's bands with spin–orbit coupling", "program": "The DFT code and BoltzTraP2 26.3.1", "known_error": "In our tests on 18 doped crystals with gaps under 1 eV in r²SCAN, it missed 76 measured coefficients by 24 μV/K in the median, and nine in ten by under 100. Our checks add no k-points between the lines that a note describes, so a value can occasionally be off by several times what they show, above all where many bands cross near an edge, as in a supercell."}, "notes": ["Each mass is that of one parabolic band with as many holes and the same conductivity or Seebeck coefficient. Those are of the holes alone, and count the undoped crystal's own among them.", "The values without an axis are for grains of all orientations side by side. In so low a symmetry the axes are the conductivity's principal ones, which are found anew at each doping and temperature.", "While one sign of carrier conducts, the coefficient depends on how the relaxation time changes with energy, and not on its length. The second set of values has scattering in proportion to the density of states, which in doped crystals missed measurements by more, nearly always falling short, and sometimes had the wrong sign.", "Doping only moves the Fermi level in the static crystal's bands, which is crude at 10²¹ per cm³. Phonon drag and polarons are left out, and whether the crystal can be so doped or so heated isn't calculated.", "The remaining notes are on the crystal's structure and ground state.", "r²SCAN puts Cu's and Ag's filled d levels too high, so such a compound's gap is typically 0.6 to 1.1 eV too narrow, and can close."], "caution": "Some of these results are doubtful; see the notes after them.", "structure": {"cell": {"a": 18.718, "b": 3.78, "c": 6.798, "beta": 97.67}, "sites": [["Cu", "4i", 0.0428, 0, 0.1708], ["Cu", "4i", 0.294, 0, 0.5576], ["Hf", "4i", 0.3556, 0, 0.9584], ["Se", "4i", 0.2466, 0, 0.215], ["S", "4i", 0.0828, 0, 0.8499], ["S", "4i", 0.4147, 0, 0.6624]], "relaxed_in": "r²SCAN", "starting_structure": "a calculated one from the Open Quantum Materials Database"}, "values": {"net_doping_per_cm3": [1e+18, 1e+19, 1e+20, 1e+21], "seebeck_coefficient_microvolt_per_K": {"300 K": [482, 291, 146, 82], "600 K": [652, 456, 274, 137], "900 K": [246, 528, 347, 177]}, "seebeck_coefficient_with_scattering_by_density_of_states_microvolt_per_K": {"300 K": [400, 206, 37, 15], "600 K": [521, 325, 139, 40], "900 K": [44, 392, 218, 78]}, "seebeck_coefficient_by_axis_microvolt_per_K": {"best conducting": {"300 K": [475, 283, 133, 85], "600 K": [642, 447, 267, 140], "900 K": [184, 523, 346, 180]}, "second": {"300 K": [516, 328, 190, 74], "600 K": [679, 483, 294, 131], "900 K": [379, 540, 351, 168]}, "third": {"300 K": [479, 287, 144, 80], "600 K": [648, 453, 272, 137], "900 K": [348, 528, 348, 178]}}, "conductivity_over_relaxation_time_1e18_per_ohm_m_s": {"300 K": [0.039, 0.38, 3.0, 17], "600 K": [0.023, 0.23, 2.1, 16], "900 K": [0.035, 0.18, 1.7, 14]}, "conductivity_over_relaxation_time_by_axis_1e18_per_ohm_m_s": {"best conducting": {"300 K": [0.08, 0.78, 5.9, 29], "600 K": [0.044, 0.44, 4.0, 28], "900 K": [0.068, 0.33, 3.1, 26]}, "second": {"300 K": [0.019, 0.19, 1.9, 14], "600 K": [0.016, 0.16, 1.5, 13], "900 K": [0.022, 0.13, 1.3, 11]}, "third": {"300 K": [0.016, 0.16, 1.2, 6.7], "600 K": [0.0094, 0.093, 0.86, 6.3], "900 K": [0.013, 0.071, 0.68, 5.8]}}, "undoped_seebeck_coefficient_microvolt_per_K": {"600 K": -164, "900 K": -166}, "undoped_seebeck_coefficient_with_scattering_by_density_of_states_microvolt_per_K": {"600 K": -209, "900 K": -298}, "undoped_seebeck_coefficient_by_axis_microvolt_per_K": {"best conducting": {"600 K": -220, "900 K": -231}, "second": {"600 K": -156, "900 K": -98}, "third": {"600 K": 146, "900 K": 130}}, "undoped_conductivity_over_relaxation_time_1e18_per_ohm_m_s": {"600 K": 0.00092, "900 K": 0.034}, "undoped_conductivity_over_relaxation_time_by_axis_1e18_per_ohm_m_s": {"best conducting": {"600 K": 0.0019, "900 K": 0.071}, "second": {"600 K": 0.00057, "900 K": 0.02}, "third": {"600 K": 0.00033, "900 K": 0.011}}, "undoped_carriers_of_each_sign_per_cm3": {"600 K": 1.6e+16, "900 K": 6.9e+17}, "fermi_level_below_the_valence_band_top_eV": {"300 K": [-0.08, -0.01, 0.07, 0.18], "600 K": [-0.24, -0.12, 0.0, 0.16], "900 K": [-0.42, -0.27, -0.09, 0.12]}, "conductivity_mass_in_electron_masses": {"300 K": [0.73, 0.75, 0.94, 1.7], "600 K": [1.2, 1.2, 1.3, 1.8], "900 K": [1.6, 1.6, 1.7, 2.0]}, "seebeck_mass_in_electron_masses": {"300 K": [0.92, 0.95, 1.3, 2.8], "600 K": [1.7, 1.7, 1.9, 2.7], "900 K": [2.2, 2.2, 2.3, 2.6]}, "highest_power_factor_over_relaxation_time_1e10_W_per_m_K2_s": {"300 K": 11, "600 K": 29, "900 K": 45}, "doping_at_that_power_factor_per_cm3": {"300 K": 1e+21, "600 K": 1e+21, "900 K": 1e+21}, "seebeck_coefficient_at_that_power_factor_microvolt_per_K": {"300 K": 82, "600 K": 137, "900 K": 177}, "with_a_coefficient_of_at_least_100_microvolt_per_K": {"highest_power_factor_over_relaxation_time_1e10_W_per_m_K2_s": {"300 K": 9.8}, "doping_at_that_power_factor_per_cm3": {"300 K": 5e+20}, "seebeck_coefficient_at_that_power_factor_microvolt_per_K": {"300 K": 100}}, "gap_of_these_bands_eV": 0.9}, "ground_state": {"method": "r²SCAN", "program": "dft", "energy_above_hull_meV_per_atom": 18, "magnetic_order": "none"}, "notes_on_the_results": {"notes": ["The undoped crystal's own electrons and holes change the coefficient by 10 μV/K or more up to 10¹⁹ per cm³ at 900 K, and the second set's often at heavier doping and lower temperature too. Those values hang on the gap, and on giving electrons and holes the same relaxation time. r²SCAN usually makes a gap too narrow.", "The bands have a gap of 0.90 eV, against a gap of 0.92 eV without spin–orbit coupling.", "Within 0.3 eV of their top, the valence bands have maxima at Γ (one valley), at a point near k = (0.01, 0.16, 0) (2 valleys, 0.09 eV lower), at a point near k = (0.63, 0, −0.13) (2 valleys, 0.18 eV lower) and at a point near k = (0.73, 0, −0.05) (2 valleys, 0.25 eV lower). Here k is in the reciprocal axes of the conventional cell. Valleys with a barrier of under 15 meV between them count as one. Where two bands cross, the interpolation can make the crossing look like a valley.", "The sums count the calculated bands' states within 1.2 eV of the band edges, with BoltzTraP2's limit on the Fermi function's argument (fd._FD_XMAX) set to 60. For the second set, our script finds the mean squared velocity at each energy in bins of 0.005 meV, on up to eight randomly shifted k-meshes.", "BoltzTraP2 interpolated the bands from 999 k-points that symmetry leaves distinct, and misses further points near the edges by about 2 meV. The crystal's lattice planes lie up to 9.3 Å apart, so each k-point near a band edge was put on a line of 16 across the zone, at right angles to those planes. As a check, the sums were repeated with lines of half as many, and with a Fourier series that is smoother from one line to the next, each time with other random shifts. That changes the given tables of Seebeck coefficients and conductivities by 3% or less, with a coefficient's size taken as at least 86 μV/K and at most 500.", "The undoped values hang on the gap, and the coefficient above all on the assumption that electrons and holes have the same relaxation time. At 600 K they hold only for a perfect crystal, since a real one's defects can outnumber so few carriers. At 300 K so few carriers cross the gap that they aren't given.", "The highest power factor is sought among the dopings of 10¹⁷ to 10²¹ per cm³ that give the coefficient the carriers' own sign, and leave the Fermi level within 0.5 eV of the gap. At 300, 600 and 900 K it is still rising at one of those limits. At 300 K its coefficient is under 100 μV/K in size, so the carriers' own conduction of heat would leave a poor thermoelectric."]}, "run_times": {"this_property": ["r²SCAN+SOC single point with band energies, 3 runs (12 atoms, 100 k-points): from 23 s (bands at 51 k-points) to 1.9 min (bands at 91 k-points) on 16 vCPUs (Intel Xeon), summing to 3.6 min.", "r²SCAN+SOC single point with band energies, 4 runs (12 atoms, 100 k-points): from 2.1 min to 4.5 min (both of those: bands at 185 k-points) on 16 vCPUs (Intel Xeon), summing to 12 min.", "BoltzTraP2, band interpolation and Boltzmann transport, 3 runs (12 atoms, 10 bands): from 21 s (507 irreducible k-points) to 26 s (999 irreducible k-points) on 4 vCPUs (AMD EPYC), summing to 72 s.", "BoltzTraP2, band interpolation and search for valleys (12 atoms, 10 bands, 264 irreducible k-points): 3 s on 4 vCPUs (Intel Xeon).", "Together these used 4.3 vCPU-hours."]}}